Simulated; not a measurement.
{"formula": "Ca2Ge", "space_group": "Pnma", "property": "point defect", "of": {"defect": "Li on Ca's site", "site": ["Ca", "4c", 0.1531, 0.25, 0.5757]}, "method": {"name": "DD-RSH-CAM supercell at one k-point, with the atoms held where r²SCAN left them after a search in PBEsol, and corrected for its size", "program": "VASP 6.6.1, with our DFT code for the band gap and the permittivities, and pydefect 0.10.1 for the correction", "known_error": "Four deep acceptors' levels were 0.4 to 1.2 eV deeper than measured."}, "notes": ["Charges from +1 to −1 were calculated, in a supercell of 48 atoms whose images lie 11.8 Å apart. There, at one mean-value k-point, away from Γ, VASP relaxed nine defect structures with PBEsol, and then, with r²SCAN, the best at each charge that the defect held. A relaxation stops, often at its first step in the second functional, once it is predicted to gain under 4 meV more in the first or 8 meV in the second, and that gain is counted. One that runs out of steps may have up to 50 meV left. The size correction (after Kumagai and Oba) uses a static permittivity of 23 to 27 by axis. Of two sites it is on the one that is lowest at a charge of −1, by 0.27 eV in PBEsol. Its other charges were started only there, and on another site its levels may differ.", "Only the nearest neighbours are listed, so longer bonds may be left out.", "A shallow level's depth isn't the hybrid's own, since the model takes its mass and permittivity from the study in r²SCAN."], "caution": "Some of these results are doubtful; see the notes after them.", "values": {"host_band_gap_eV": 0.69, "stable_charges": [0, -1], "transition_levels": [{"charges": "0/-1", "above_valence_band_eV": 0.0, "below_conduction_band_eV": 0.69, "kind": "shallow acceptor"}]}, "structure": {"cell": {"a": 7.654, "b": 4.832, "c": 9.015}, "sites": [["Ca", "4c", 0.0188, 0.25, 0.1768], ["Ca", "4c", 0.1531, 0.25, 0.5757], ["Ge", "4c", 0.2536, 0.25, 0.8966]], "relaxed_in": "r²SCAN", "starting_structure": "a calculated one from the Materials Project"}, "ground_state": {"method": "r²SCAN", "program": "our DFT code", "energy_above_hull_meV_per_atom": 0, "magnetic_order": "none"}, "notes_on_the_results": {"notes": ["VASP then ran DD-RSH-CAM on two of the defect's structures and on the perfect cell, with the atoms held. Those are the states that were stable in r²SCAN or might become so, and the hybrid hasn't tested any other charge. The valence-band top is the perfect cell's highest level, moved by r²SCAN's step from its k-point to the true top, and the gap of 0.7 eV is DD-RSH-CAM's by our DFT code. DD-RSH-CAM's share of exact exchange falls from 100% at short range to 8% at long range, which is the inverse of the crystal's electronic permittivity, and is half way between at 0.4 Å.", "As the Fermi level rises through the gap, the defect's charge goes from 0 to −1. (0/−1) is shallow: no deeper state of its hole was found, and a hydrogen-like model with a calculated band mass of 0.39 free-electron masses binds it by under 0.01 eV. No positive state was found to be stable in the gap.", "Counting from the valence-band top, the study from r²SCAN's energies, in HSE06's gap of 0.7 eV, has (0/−1) shallow, under 0.01 eV from the valence-band top by a hydrogen-like model.", "At a charge of −1, it has 4 Ge at 2.93 to 3.05 Å and 8 Ca at 3.37 to 3.54 Å, where Ca had 4 Ge at 2.99 to 3.07 Å and 7 Ca at 3.54 to 3.63 Å.", "In DD-RSH-CAM some of the charge is in a band at a charge of 0, so that state is left out.", "These further numbers aren't settled. A state at a charge of 0 isn't counted, since some of the charge is in a band. If it is counted, then by DD-RSH-CAM's own states, at 0 and −1, (0/−1) lies 0.16 eV above the valence-band top. The energy of so spread a hole depends on the cell. At its one k-point, the perfect crystal's highest filled level lies 0.12 eV below the valence-band top, and the hole gains up to 0.13 eV by exchange with itself.", "Another form of this crystal is 1 meV per atom lower, so this one may be unstable to a distortion that this supercell can't hold.", "The remaining notes are on the crystal's structure and ground state.", "At its size, the gap in r²SCAN is typically 20 to 40% too narrow, by our tests, and can be under half the real one."]}, "run_times": {"this_property": ["Our DFT code, r²SCAN DFPT permittivity and Born charges with their ground state (12 atoms, 120 k-points, further k-points of its own for the field's response): 92 s on 16 vCPUs (Intel Xeon).", "Our DFT code, RPA@r²SCAN dielectric matrix at one q-point with its ground state (12 atoms, 2 k-points, 1,391 empty bands, 150 eV screening cutoff): 53 s on 16 vCPUs (Intel Xeon).", "Our DFT code, DD-RSH-CAM single point (12 atoms, 54 k-points): 85 s on 16 vCPUs (Intel Xeon).", "Our DFT code, DD-RSH-CAM's screened stand-in single point with band energies (12 atoms, 54 k-points, bands at 3 k-points): 3.0 min on 16 vCPUs (AMD EPYC).", "Our DFT code, r²SCAN single point (12 atoms, 45 k-points): 9 s on 4 vCPUs (AMD EPYC).", "Our DFT code, HSE06 single point with band energies (12 atoms, 54 k-points, bands at 3 k-points): 2.9 min on 16 vCPUs (AMD EPYC).", "Our DFT code, r²SCAN single point with band energies (12 atoms, 72 k-points, bands at 4 k-points): 10 s on 4 vCPUs (AMD EPYC).", "Our DFT code, r²SCAN DFPT Γ-point phonons, permittivity and Born charges with their ground state (12 atoms, 120 k-points, further k-points of its own for the field's response): 1.8 min on 16 vCPUs (AMD EPYC).", "pydefect, finite-size charge corrections, 9 runs: 2 s each on 4 vCPUs (AMD EPYC), summing to 18 s.", "Its runs, timed or not, include those on the perfect crystal, and the semilocal search for the defect's structures."]}}